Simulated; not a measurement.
{"formula": "KMnCl3", "space_group": "Pm-3m", "property": "orbital make-up of the electronic states", "method": {"name": "r²SCAN+U (U = 1.7 eV on Mn), with Löwdin's projections of the states", "program": "our DFT code", "known_error": "In our tests on eleven compounds of Cr to Ni, VASP's U, which acts on other orbitals than our DFT code's, gave the d states 1 to 9 points more of the valence edge, in one made the lowest empty state another band's, and moved the d states' centre up by up to 0.4 eV and the anion's p down by up to 0.6 in the five where those were compared, while another choice of orbitals often changes a share by 10 to 60% of itself."}, "notes": ["Our DFT code projects the states on free atoms' orbitals, made orthogonal by Löwdin's method, and our own script averages over energy, so counts and shares are approximate.", "A shell's centre is the mean energy of the middle 80% of its filled states, over all its element's atoms, and its marks are the means around their 10% and 90% points. Its count includes its share of the bonds, so a formally empty shell has one too.", "Energies are from the valence-band top, and states are counted down to −12 eV, or −17 for K 3p and Cl 3p. A shell may have gaps between its marks, so its centre is a mean and needn't be a level. Weight in a distant band can pull a mark far out, and the centre too.", "The U lowers the filled states of the shell that it acts on and raises the empty ones, so these figures depend on its size.", "The shares of the highest filled and the lowest empty state are means over any states that are degenerate with them. Those within 0.3 eV can differ, since a flatter band nearby can outweigh that state.", "The rest of the states lies in shells that aren't named, such as most elements' outer s, or in no orbital, as between the atoms. Most metals' empty p shells aren't projected on, so their neighbours' counts and shares take in part of that weight.", "The remaining notes are on the crystal's structure and ground state.", "In our tests on five chlorides and bromides, the gap in r²SCAN with a U was up to 1.5 eV too narrow.", "r²SCAN+U can choose the wrong magnetic order, or give one to a crystal that really has none."], "caution": "The crystal's structure or ground state is in some doubt; see the notes after the results.", "values": {"filled_shells": {"K 3p": {"electrons_per_atom": 6.0, "centre_eV": -12.12, "lower_mark_eV": -12.2, "upper_mark_eV": -12.1}, "Mn 3d": {"electrons_per_atom": 5.2, "centre_eV": -2.39, "lower_mark_eV": -3.8, "upper_mark_eV": -0.3}, "Cl 3p": {"electrons_per_atom": 5.7, "centre_eV": -1.83, "lower_mark_eV": -3.7, "upper_mark_eV": -0.6}}, "shares_within_0.3_eV_of_the_valence_band_top_percent": {"Cl 3p": 57, "Mn 3d": 40, "the rest": 3}, "shares_within_0.3_eV_of_the_conduction_band_bottom_percent": {"Mn 3d": 82, "Cl 3p": 2, "the rest": 16}, "shares_of_the_highest_filled_state_percent": {"Cl 3p": 64, "Mn 3d": 33, "the rest": 2}, "shares_of_the_lowest_empty_state_percent": {"Mn 3d": 66, "the rest": 33}}, "structure": {"cell": {"a": 5.025}, "sites": [["K", "1a", 0, 0, 0], ["Mn", "1b", 0.5, 0.5, 0.5], ["Cl", "3c", 0, 0.5, 0.5]], "relaxed_in": "r²SCAN+U (U = 1.7 eV on Mn)", "starting_structure": "a calculated one from the Materials Cloud three-dimensional crystals database, as copied in the data set Massive Atomic Diversity"}, "ground_state": {"method": "r²SCAN+U", "program": "our DFT code", "energy_above_hull_meV_per_atom": 22, "magnetic_order": "antiferromagnetic"}, "notes_on_the_results": {"notes": ["The highest energy at which K 3p holds most of the states is −12.09 eV, and the next band begins 7.10 eV above that.", "The remaining notes are on the crystal's structure and ground state.", "The crystal lies 22 meV per atom above another structure of this formula, one from the Materials Project in space group Pnma."]}, "run_times": {"this_property": ["Our DFT code, r²SCAN+U single point with density of states (10 atoms, 5×5×5 k-mesh, 10×10×10 k-mesh for the density of states, spin-polarised): 12 s on 16 vCPUs (AMD EPYC)."]}}